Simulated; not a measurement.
{"formula": "NaCo(CO3)2", "space_group": "R-3", "property": "refractive index and optical absorption", "method": {"name": "r²SCAN+U by independent particles, moved to HSE06's gap, without excitons, local fields, phonons or spin–orbit coupling", "program": "dft"}, "notes": ["In a magnet one shift for all transitions is crude, and those within an ion's own shell, which colour many such crystals, are missing.", "The onsets share the error of HSE06's gap. In our tests on eight compounds of Cr, Fe, Co or Ni without moments, HSE06's gap was always wider than the measured one, by 0.5 to 2.3 eV, about as much as it lay above plain r²SCAN's.", "Coordinates of k are in the reciprocal axes of the conventional cell.", "The remaining notes are on the crystal's structure and ground state.", "In a compound of low-spin Fe, Co or Ni without moments, the gap in r²SCAN+U can be too wide as well as too narrow."], "caution": "Some of these results are doubtful; see the notes after them.", "structure": {"cell": {"a": 4.596, "c": 15.892}, "sites": [["Na", "3a", 0, 0, 0], ["Co", "3b", 0, 0, 0.5], ["C", "6c", 0, 0, 0.2341], ["O", "18f", 0.0333, 0.2943, 0.2366]], "relaxed_in": "r²SCAN+U (U = 2.3 eV on Co)", "starting_structure": "a calculated one from the Alexandria database"}, "values": {"refractive_index_at_long_wavelengths": 1.9, "electronic_permittivity": 3.61, "refractive_index_at_589_nm": 1.97, "refractive_index_at_589_nm_by_polarisation": {"across c": 2.09, "along c": 1.7}, "birefringence_at_long_wavelengths": 0.341, "birefringence_at_589_nm": 0.386, "abbe_number": 17, "onset_of_direct_absorption_at_1_per_μm_eV": 4.23, "onset_above_band_gap_eV": 0.06, "onset_of_direct_absorption_at_10_per_μm_eV": 4.28, "direct_absorption_at_589_nm_per_μm": 0, "efficiency_of_an_ideal_solar_cell_0.5_μm_thick_by_direct_absorption_percent": 0.0}, "ground_state": {"method": "r²SCAN+U", "program": "dft", "energy_above_hull_meV_per_atom": 0, "magnetic_order": "none"}, "notes_on_the_results": {"notes": ["The shift to HSE06's gap, of 1.35 eV, is probably set by d or f levels. It would then be false for the other transitions, and this spectrum far from the real one.", "Every transition is moved up by 1.35 eV, which makes the least direct gap 4.23 eV, as in HSE06. The band gap in HSE06 is 4.17 eV, and without phonons nothing is absorbed between the two.", "The transition across r²SCAN+U's least direct gap, at a point near k = (0.11, 0.44, 1), is weak: its Kane energy 2|p|²/m is 0.06 eV, as a mean over polarisations (0.07 across c and 0.04 along c). No transition at that point up to 3.0 eV higher has a mean Kane energy of 1 eV. But absorption is strong just above that gap, so the transition across the least direct gap doesn't describe the edge.", "Up to 11 eV, the mean ε₂, smoothed by 0.1 eV, has 5 peaks, of which the lowest in energy and the most prominent are 7.1 at 4.6 eV, 3.3 at 5.6 eV, 2.2 at 8.5 eV and 2.7 at 9.7 eV.", "If this gap lies between the filled and the empty d levels of Co, HSE06 may overstate it, since in pyrite it sets such levels over 1 eV farther apart than GW does (Zhang and Jiang, 2021, Front. Chem. 9, 747972). The onsets would then be too high, and the index too low.", "The remaining notes are on the crystal's structure and ground state.", "It has no moments but a trace, of 0.07 μB. Its two spins still fill differently shaped orbitals. That is a mixture of low and high spin, which this method can give near a spin crossover, and which may not be real."], "on_the_method": {"known_error": "In our test on pyrite, in which so large a shift was set by d levels, this method put the edge of absorption over 1 eV too high."}}, "run_times": {"this_property": ["HSE06 single point with band energies (10 atoms, 81 k-points, bands at 6 k-points, spin-polarised): 29 s on 16 vCPUs (Intel Xeon).", "r²SCAN+U single point with independent-particle optics (10 atoms, 448 k-points, 65 bands, k·p interpolation between the k-points, spin-polarised): 25 s on 16 vCPUs (Intel Xeon).", "r²SCAN+U single point with independent-particle optics (10 atoms, 448 k-points, 1 k-point for the optics, 20 empty bands, spin-polarised): 13 s on 16 vCPUs (AMD EPYC).", "Together these used 18 vCPU-minutes."]}}